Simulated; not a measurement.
{"material": "amorphous SiO₂/largely crystalline HfO₂ with an oxide layer of 75% Sc and 25% Mg", "family": "dipole layers between amorphous silica and largely crystalline hafnia", "design": {"dopant": "Mg", "codopant": "Sc", "share": 75}, "added_cations_1e14_per_cm2": {"Mg": 1.81, "Sc": 5.44}, "method": "Learned potentials made this structure. NEP89 quenched the two films, and PET-MAD relaxed them, and then, with every mass set to 25 u, melted the middle of the stack at 5000 K, held it at 3200 K for 4.5 ps, cooled it to 1400 K in 9 ps and then to 100 K, and relaxed it. r²SCAN at 500 eV (PAW, Γ point, dipole correction) then relaxed it for up to 12 steps, towards 0.12 eV/Å. Atoms tagged 0 stayed where the potentials put them, and those tagged 2 moved as one body. The undoped stacks' and crystalline oxides' values were calculated beforehand in the DFT code, with the same PAW files. A threshold shift is the vacuum step of a blank, which is the same stack with a layer of HfO₂, less this stack's.", "check_against_measurements": "This method missed its check: for six elements, differences between mean shifts were 0.32 V off, where 0.25 was allowed and predicting no change gives 0.44. That supports a large change's direction, and not its size. The other quantities are unchecked. Measured with Sc alone, in other stacks: −0.05 V for a whole film of its oxide, with fixed charge taken out (Adachi et al., ECS Transactions 11(4), 157, 2007).", "limits": "There is no silicon channel, gate metal or fixed charge, and the layer was put at the interface by hand. The potentials have no explicit long-range electrostatics. PET-MAD's energies favour large dipoles more than r²SCAN's do, so it probably exaggerates differences between layers. The slab's free faces can set its gap. The melt's height is fixed by an assumed volume for each oxide, which the added thickness mostly repeats.", "note": "This is one small glass. Its step scatters from glass to glass by 0.6 to 1.2 V, depending on the layer, so only the mean of many is a prediction. A state's shares are as the DFT code divides it among the atoms, and another division would give other shares.", "zero_of_the_shifts": "The blank only adds HfO₂ to HfO₂, which should shift nothing, yet its vacuum step lies 0.26 ± 0.05 V from that of the stack with no layer, for an unknown cause. So the zero of these shifts is unsure by about that much, and those from the blank were mostly more negative than the measured ones. This layer's mean shift is negative from the blank and positive from the stack with no layer, so the calculation doesn't show which way it moves a threshold.", "threshold_shift_of_all_cells_V": {"mean": -0.183, "standard_error": 0.07, "cells": 128, "mean_from_the_stack_with_no_layer": 0.082}, "r2SCAN": {"vacuum_step_hafnia_less_silica_eV": -0.774, "slab_gap_eV": 4.339, "highest_filled_state_shares": {"O": 0.95, "Si": 0.0, "Hf": 0.05, "Sc": 0.0, "Mg": 0.0}, "lowest_empty_state_shares": {"O": 0.27, "Si": 0.02, "Hf": 0.08, "Sc": 0.63, "Mg": 0.0}, "threshold_shift_V": -0.253, "largest_force_left_eV_per_angstrom": 0.111, "dopants": {"Mg": {"effective_coordination_number": 3.47, "oxygen_bond_angstrom": 1.993, "share_of_its_oxygens_on_Si": 0.75, "share_of_its_oxygens_on_Hf": 0.38}, "Sc": {"effective_coordination_number": 5.3, "oxygen_bond_angstrom": 2.096, "share_of_its_oxygens_on_Si": 0.3, "share_of_its_oxygens_on_Hf": 0.78}}, "Si_O_Si_bridges": 40, "oxygens_on_one_Si": 16, "O_O_bonds": 0}, "structure_from_the_learned_potentials": {"cell_angstrom": [10.5, 10.5, 28.0], "elements": "O Si O Si O O O O O O Si O Si O O O O Si O Si O O O Si O O Si O O O O Si Si Si O O Si O Si O O O O O O O Si Si Si O Si O Si Si O Si O O O O Si O Si Si O O O O O O Si O O Hf O O O O O O O Hf O O Hf O O Hf Hf Hf Hf O O O O O Hf O O O O O Hf O Hf Hf Hf O Hf O Hf Hf O O O Hf O Hf Hf O O O O Hf O O O O O O Hf O O Hf O O Hf O O Hf Hf O O O Sc O O O O Mg O Mg O Sc Sc Sc Sc O O O Sc O O", "tags": "1000110001011011010110111001100111110001110011100010011110000100000001001121121222111222111222112121122121211221121121122122122221122211211222111111111111111111111", "positions_angstrom": [[1.256, 3.721, 9.579], [8.499, 0.38, 6.229], [6.005, 5.307, 7.822], [9.253, 5.872, 6.764], [8.076, 1.896, 11.75], [6.971, 3.524, 9.715], [2.183, 1.842, 8.01], [8.112, 10.235, 7.673], [0.698, 2.908, 6.09], [6.174, 9.05, 9.205], [9.8, 2.844, 6.937], [9.722, 5.374, 10.082], [0.978, 2.179, 9.071], [5.594, 0.103, 7.203], [5.008, 5.409, 15.377], [0.564, 4.068, 14.903], [1.512, 9.627, 7.679], [5.924, 8.747, 10.767], [10.091, 1.973, 8.273], [9.352, 6.92, 9.625], [4.482, 4.054, 9.74], [7.318, 10.379, 5.217], [6.742, 0.995, 9.535], [4.596, 3.668, 11.324], [1.927, 8.436, 11.967], [7.854, 5.862, 5.932], [1.434, 7.113, 5.915], [2.837, 8.685, 9.607], [6.91, 9.465, 11.832], [1.994, 0.681, 5.65], [9.397, 4.352, 7.303], [5.53, 6.421, 12.431], [2.895, 9.384, 11.069], [0.565, 4.697, 10.677], [10.151, 7.02, 12.487], [8.183, 7.522, 10.52], [5.011, 2.874, 6.014], [5.503, 6.865, 5.714], [4.252, 7.87, 5.722], [0.187, 7.808, 10.036], [5.56, 7.174, 11.005], [0.73, 1.384, 10.431], [9.069, 6.907, 8.028], [4.816, 9.271, 5.006], [1.602, 5.892, 11.115], [5.35, 4.83, 12.151], [6.999, 2.15, 10.634], [2.5, 8.381, 8.07], [2.096, 2.129, 6.406], [8.59, 2.023, 6.207], [4.098, 6.76, 14.98], [5.71, 4.23, 5.433], [5.738, 3.947, 8.698], [0.877, 7.32, 11.438], [5.492, 2.253, 11.463], [0.114, 2.499, 15.129], [0.286, 3.838, 12.048], [1.685, 7.072, 7.535], [0.053, 6.23, 5.796], [9.991, 10.393, 5.923], [1.025, 9.971, 6.149], [3.193, 3.214, 11.96], [6.66, 10.376, 8.385], [6.28, 5.552, 6.221], [3.852, 8.416, 7.189], [5.303, 1.534, 5.132], [3.381, 3.003, 5.98], [5.571, 2.79, 7.559], [1.128, 8.597, 5.32], [9.027, 2.349, 14.875], [5.718, 0.02, 5.58], [2.946, 6.941, 5.229], [6.414, 2.89, 16.93], [4.838, 9.286, 17.515], [6.546, 9.1, 21.174], [0.949, 7.11, 17.766], [1.31, 10.245, 19.237], [6.544, 3.853, 21.175], [0.607, 1.72, 16.448], [8.297, 3.527, 22.986], [8.296, 8.778, 22.987], [4.794, 4.967, 21.469], [2.683, 0.418, 11.565], [1.276, 2.28, 18.937], [6.943, 6.547, 15.423], [10.045, 9.101, 21.171], [1.303, 1.085, 22.934], [8.295, 10.216, 21.461], [9.997, 8.773, 15.298], [3.0, 1.341, 18.927], [9.994, 5.989, 18.837], [10.048, 1.126, 20.98], [4.797, 1.085, 22.933], [3.042, 3.854, 21.176], [8.568, 2.286, 18.119], [9.913, 9.752, 17.226], [4.796, 10.215, 21.462], [3.318, 8.1, 18.207], [1.293, 3.525, 22.994], [9.195, 9.659, 13.688], [3.137, 0.091, 17.206], [6.545, 6.377, 20.984], [3.045, 7.631, 22.565], [8.258, 4.985, 19.412], [3.044, 2.378, 22.561], [4.544, 3.778, 16.846], [10.046, 2.38, 22.562], [1.375, 9.508, 15.555], [1.566, 2.126, 12.043], [1.291, 8.778, 22.988], [1.295, 4.965, 21.468], [10.183, 1.142, 18.576], [6.477, 0.04, 17.215], [3.048, 1.131, 20.973], [8.273, 0.053, 19.292], [2.512, 0.81, 15.369], [4.791, 3.525, 22.989], [6.764, 6.309, 18.928], [2.958, 6.236, 18.85], [10.048, 3.85, 21.175], [8.288, 1.088, 22.931], [1.308, 5.236, 19.456], [1.301, 6.337, 22.937], [1.294, 10.217, 21.46], [8.069, 8.132, 15.916], [3.05, 6.381, 20.981], [3.044, 9.105, 21.179], [10.045, 6.377, 20.984], [8.297, 6.337, 22.939], [2.562, 6.69, 15.283], [6.619, 1.51, 18.532], [6.543, 1.127, 20.975], [4.796, 8.774, 22.987], [6.546, 7.629, 22.566], [2.937, 4.978, 17.313], [5.033, 7.901, 15.758], [10.046, 7.633, 22.563], [4.845, 5.47, 19.219], [6.989, 5.489, 17.11], [6.543, 2.38, 22.559], [8.297, 4.967, 21.466], [4.795, 6.334, 22.943], [3.846, 0.449, 14.096], [3.41, 2.558, 15.93], [1.191, 5.614, 16.239], [4.759, 10.454, 19.274], [6.188, 8.106, 18.314], [8.205, 5.087, 14.829], [4.518, 9.455, 11.318], [4.566, 0.655, 12.374], [10.39, 6.818, 15.065], [8.623, 1.066, 13.382], [4.58, 2.543, 18.587], [8.032, 9.125, 17.862], [1.544, 9.056, 17.612], [8.314, 8.193, 12.376], [9.88, 5.341, 13.797], [4.323, 6.948, 13.362], [0.973, 1.642, 13.932], [9.929, 4.835, 17.227], [8.235, 3.797, 16.634], [8.595, 7.446, 18.757], [6.918, 6.836, 13.25]]}, "structure_after_r2SCAN": {"cell_angstrom": [10.5, 10.5, 28.0], "elements": "O Si O Si O O O O O O Si O Si O O O O Si O Si O O O Si O O Si O O O O Si Si Si O O Si O Si O O O O O O O Si Si Si O Si O Si Si O Si O O O O Si O Si Si O O O O O O Si O O Hf O O O O O O O Hf O O Hf O O Hf Hf Hf Hf O O O O O Hf O O O O O Hf O Hf Hf Hf O Hf O Hf Hf O O O Hf O Hf Hf O O O O Hf O O O O O O Hf O O Hf O O Hf O O Hf Hf O O O Sc O O O O Mg O Mg O Sc Sc Sc Sc O O O Sc O O", "tags": "1000110001011011010110111001100111110001110011100010011110000100000001001121121222111222111222112121122121211221121121122122122221122211211222111111111111111111111", "positions_angstrom": [[1.241, 3.749, 9.495], [8.499, 0.38, 6.229], [6.005, 5.307, 7.822], [9.253, 5.872, 6.764], [8.196, 1.845, 11.677], [7.014, 3.503, 9.669], [2.183, 1.842, 8.01], [8.112, 10.235, 7.673], [0.698, 2.908, 6.09], [6.236, 9.004, 9.157], [9.8, 2.844, 6.937], [9.734, 5.411, 10.125], [0.987, 2.18, 9.058], [5.594, 0.103, 7.203], [5.427, 5.179, 15.238], [1.094, 3.782, 14.707], [1.512, 9.627, 7.679], [6.062, 8.563, 10.696], [10.091, 1.973, 8.273], [9.373, 6.952, 9.626], [4.523, 4.016, 9.769], [7.318, 10.379, 5.217], [6.759, 0.968, 9.537], [4.744, 3.58, 11.336], [1.962, 8.483, 11.953], [7.854, 5.862, 5.932], [1.434, 7.113, 5.915], [2.83, 8.653, 9.596], [6.878, 9.425, 11.845], [1.994, 0.681, 5.65], [9.397, 4.352, 7.303], [5.768, 6.248, 12.354], [3.008, 9.346, 11.046], [0.604, 4.699, 10.641], [10.234, 7.084, 12.523], [8.23, 7.64, 10.508], [5.011, 2.874, 6.014], [5.503, 6.865, 5.714], [4.252, 7.87, 5.722], [0.221, 7.82, 10.017], [5.77, 6.976, 10.915], [0.867, 1.356, 10.412], [9.069, 6.907, 8.028], [4.816, 9.271, 5.006], [1.617, 5.909, 11.108], [5.65, 4.656, 12.108], [7.086, 2.137, 10.596], [2.5, 8.381, 8.07], [2.096, 2.129, 6.406], [8.59, 2.023, 6.207], [4.536, 6.553, 14.907], [5.71, 4.23, 5.433], [5.738, 3.947, 8.698], [0.921, 7.359, 11.42], [5.6, 2.156, 11.438], [0.61, 2.238, 15.022], [0.423, 3.777, 11.984], [1.685, 7.072, 7.535], [0.053, 6.23, 5.796], [9.991, 10.393, 5.923], [1.025, 9.971, 6.149], [3.325, 3.285, 11.997], [6.66, 10.376, 8.385], [6.28, 5.552, 6.221], [3.852, 8.416, 7.189], [5.303, 1.534, 5.132], [3.381, 3.003, 5.98], [5.571, 2.79, 7.559], [1.128, 8.597, 5.32], [9.508, 2.147, 14.784], [5.718, 0.02, 5.58], [2.946, 6.941, 5.229], [6.937, 2.479, 16.781], [5.382, 8.892, 17.31], [7.09, 8.608, 20.949], [1.512, 6.681, 17.685], [1.845, 9.761, 18.961], [7.088, 3.361, 20.95], [1.07, 1.403, 16.314], [8.84, 3.035, 22.761], [8.84, 8.286, 22.762], [5.338, 4.476, 21.244], [2.976, 0.413, 11.481], [1.823, 1.806, 18.768], [7.373, 6.217, 15.276], [10.589, 8.609, 20.946], [1.846, 0.593, 22.709], [8.838, 9.724, 21.236], [10.476, 8.519, 14.982], [3.531, 0.866, 18.714], [10.534, 5.549, 18.649], [10.592, 0.635, 20.755], [5.34, 0.593, 22.708], [3.586, 3.362, 20.951], [9.1, 1.865, 17.951], [10.432, 9.328, 16.936], [5.34, 9.723, 21.237], [3.891, 7.689, 18.03], [1.837, 3.033, 22.769], [9.45, 9.61, 13.546], [3.667, -0.349, 16.959], [7.089, 5.885, 20.759], [3.588, 7.139, 22.34], [8.785, 4.527, 19.173], [3.588, 1.886, 22.336], [5.072, 3.402, 16.783], [10.589, 1.889, 22.337], [1.835, 9.236, 15.256], [1.826, 2.057, 11.978], [1.834, 8.286, 22.763], [1.839, 4.474, 21.243], [10.728, 0.693, 18.35], [7.033, -0.368, 17.026], [3.591, 0.639, 20.749], [8.833, -0.408, 19.064], [3.027, 0.484, 15.177], [5.335, 3.033, 22.764], [7.298, 5.878, 18.717], [3.463, 5.82, 18.64], [10.592, 3.358, 20.95], [8.832, 0.596, 22.706], [1.84, 4.748, 19.241], [1.845, 5.846, 22.713], [1.838, 9.725, 21.236], [8.582, 7.785, 15.609], [3.594, 5.889, 20.756], [3.587, 8.614, 20.954], [10.588, 5.885, 20.759], [8.841, 5.845, 22.714], [3.072, 6.635, 15.451], [7.175, 1.069, 18.357], [7.087, 0.636, 20.75], [5.34, 8.283, 22.762], [7.09, 7.137, 22.341], [3.415, 4.564, 17.104], [5.58, 7.677, 15.53], [10.589, 7.141, 22.338], [5.372, 4.987, 18.937], [7.456, 5.057, 16.902], [7.087, 1.888, 22.334], [8.841, 4.475, 21.241], [5.339, 5.842, 22.718], [4.388, 0.097, 13.965], [3.953, 2.185, 15.826], [1.714, 5.28, 16.065], [5.306, 10.005, 19.071], [6.745, 7.64, 18.0], [8.648, 4.834, 14.609], [4.6, 9.159, 11.243], [5.134, 0.28, 12.264], [10.982, 6.548, 14.933], [8.886, 1.01, 13.274], [5.098, 2.102, 18.431], [8.58, 8.683, 17.615], [2.121, 8.584, 17.297], [8.395, 8.21, 12.431], [10.312, 5.139, 13.687], [4.531, 6.723, 13.27], [1.427, 1.377, 13.814], [10.452, 4.463, 16.992], [8.728, 3.411, 16.513], [9.126, 7.005, 18.54], [7.147, 6.669, 13.156]]}, "run_times": ["melt and quench of 2 cells with the learned potential PET-MAD, 64 runs (163 atoms): 2,967 to 6,470 s each on 4 vCPUs (AMD EPYC, Intel Xeon).", "r²SCAN relaxation, 128 runs (163 atoms): 99 to 826 s each on 16 vCPUs (AMD EPYC, Intel Xeon).", "HSE06 single point, 4 runs (163 atoms): 669 to 952 s each on 16 vCPUs (Intel Xeon)."]}